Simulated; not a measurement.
{"material": "amorphous Ge₂₅As₁₄Te₃₃Se₂₈", "nominal_atomic_percent": {"As": 14.0, "Ge": 25.0, "Se": 28.0, "Te": 33.0}, "how_its_cells_were_made": "A learned potential (a NEP) cooled 6 melts of about 100 atoms (starting temperature 1200 K) at 0.7 K/ps, under 0.3 GPa, and another, PET-MAD, annealed them. VASP, in r²SCAN+rVV10 without spin, then relaxed each glass's atoms and volume at 0 K. The melts were cooled under a load, which was chosen to bring six trial glasses near their measured densities. So fast a quench leaves more disorder than a real glass has, and the composition may really crystallise or unmix.", "cell": "Number 5 of 6. One cell's values scatter about the glass's.", "atoms_in_the_cell": {"As": 14, "Ge": 25, "Se": 28, "Te": 33}, "structure": {"method": "A learned potential's quench, last relaxed in r²SCAN+rVV10 by our DFT code.", "cubic_cell_side_angstrom": 14.646, "positions_angstrom": {"As": [[6.31, 8.46, 13.53], [12.59, 8.35, 3.87], [7.45, 3.03, 10.91], [0.83, 0.69, 12.65], [4.99, 2.92, 10.77], [0.66, 5.09, 10.49], [10.56, 8.55, 13.27], [10.62, 2.2, 12.2], [7.39, 7.51, 8.72], [1.86, 5.79, 4.06], [0.82, 13.64, 9.53], [0.7, 10.34, 5.5], [6.98, 8.97, 2.27], [9.55, 7.13, 7.46]], "Ge": [[2.55, 5.13, 12.14], [10.13, 11.69, 11.26], [8.45, 5.27, 6.25], [2.74, 14.29, 13.92], [0.66, 12.02, 1.12], [7.3, 2.37, 6.79], [12.42, 9.18, 8.28], [2.91, 2.77, 5.65], [5.32, 6.49, 4.6], [10.12, 8.02, 10.92], [11.69, 12.01, 0.65], [4.72, 2.45, 13.14], [7.58, 2.19, 1.59], [3.47, 8.81, 11.36], [4.64, 14.41, 2.41], [0.01, 8.49, 2.52], [14.31, 3.09, 4.98], [8.23, 14.43, 1.59], [2.02, 9.46, 8.66], [13.01, 5.29, 2.35], [8.46, 9.77, 13.73], [11.45, 10.46, 6.24], [12.52, 4.96, 13.42], [11.18, 1.55, 2.35], [12.2, 13.06, 8.64]], "Se": [[8.21, 11.89, 12.65], [1.87, 10.48, 10.82], [9.43, 3.43, 2.27], [13.06, 5.13, 4.73], [10.8, 12.74, 6.78], [14.5, 13.33, 11.75], [8.16, 6.71, 10.89], [2.77, 0.83, 1.36], [13.73, 0.17, 8.31], [0.39, 6.34, 1.51], [0.88, 3.17, 7.01], [1.56, 3.37, 3.45], [10.77, 13.8, 10.46], [2.5, 3.29, 13.69], [3.53, 7.7, 9.25], [4.94, 0.08, 13.09], [6.32, 13.06, 1.31], [14.5, 9.83, 0.57], [7.4, 5.49, 4.08], [5.5, 9.94, 11.84], [5.3, 9.67, 0.73], [4.79, 5.27, 11.3], [10.18, 4.37, 13.09], [13.62, 13.55, 0.43], [8.87, 10.24, 1.39], [13.47, 11.18, 9.29], [1.94, 8.99, 3.85], [2.61, 11.96, 14.4]], "Te": [[0.24, 8.16, 7.24], [9.27, 14.1, 3.95], [12.05, 10.62, 12.73], [5.68, 1.93, 3.53], [11.18, 7.1, 2.03], [12.76, 1.14, 4.72], [5.29, 8.79, 5.85], [6.42, 3.84, 14.57], [2.12, 1.15, 10.38], [6.78, 14.51, 5.59], [2.63, 11.35, 7.0], [9.58, 10.06, 9.32], [9.3, 9.0, 5.68], [13.64, 3.32, 11.54], [6.54, 10.69, 4.21], [3.53, 5.42, 6.25], [7.06, 12.43, 7.66], [14.31, 7.32, 11.43], [9.81, 3.1, 6.05], [2.53, 7.45, 13.39], [8.23, 1.05, 12.54], [12.0, 6.46, 10.04], [3.88, 6.19, 2.45], [10.28, 14.27, 14.62], [12.14, 10.91, 3.71], [10.57, 2.61, 9.54], [6.51, 5.04, 8.02], [8.12, 1.21, 9.11], [3.72, 12.34, 3.74], [4.12, 0.66, 7.16], [13.11, 3.15, 0.93], [5.25, 13.79, 9.28], [0.98, 12.84, 3.61]]}}, "density": {"method": "The volume that VASP's r²SCAN+rVV10 gave after the learned potential's quench.", "known_error": "It was about 4% under the measured density in 32 chalcogenide glasses and films.", "g_per_cm3": 4.91}, "thermal_conductivity": {"method": "Calculated by the harmonic theory of Allen and Feldman, in r²SCAN+rVV10 without spin, by our plane-wave PAW DFT code. That relaxed the cell's atoms again at its volume, to 0.003 eV/Å, and found its force constants by perturbation theory, at 300 eV and Γ. They were interpolated to 4×4×4 wavevectors, with the long-ranged forces of the Born charges. A mode's diffusivity sums its couplings to the others by the heat flux, and we gave that sum's delta function a Gaussian's standard deviation of 0.35 meV, which is four spacings of the lower half of the modes. The modes have Bose–Einstein statistics, and the structure is frozen at every temperature. Anharmonicity, the long free paths of sound waves, any electrons' heat and a film's interfaces are left out.", "known_error": "It usually reads low, and it failed its check on changes. For about 35 chalcogenide glasses and films at room temperature, it gave a median of about 0.75 of the measured value, and 0.6 to 1.15 for eight in ten. Most bulk selenides read about 0.7, as did Ge₂Sb₂Te₅, the best-measured film, while one laboratory's films and two Te-rich glasses mostly read high. It followed the changes among bulk Ge–Ga–Se glasses, but among like tellurides it did worse than assuming none. Other temperatures are unchecked, and many such glasses soften or crystallise below 600 K.", "at_300_k_w_per_m_k": 0.137, "along_x_y_and_z_at_300_k_w_per_m_k": [0.153, 0.121, 0.136], "by_temperature_w_per_m_k": {"100 K": 0.127, "150 K": 0.133, "200 K": 0.135, "250 K": 0.136, "300 K": 0.137, "400 K": 0.138, "500 K": 0.138, "600 K": 0.138}}, "dielectric_response": {"method": "Perturbation theory in r²SCAN+rVV10 by our DFT code, on one shifted k-point, with the ions' part from the harmonic modes at Γ. One soft mode can dominate that part in a cell.", "known_error": "These weren't checked against measurements, and defect levels in a quenched cell's gap can inflate them. In 99 chalcogenide cells the electronic constant was a median 6% above that of a method in VASP, and the static one 9%. In this cell, the program warned that the k-points may be too few for this response.", "electronic_dielectric_constant": 11.5, "static_dielectric_constant": 18.2, "mean_born_charges_e": {"As": 1.05, "Ge": 2.23, "Se": -1.61, "Te": -0.77}}, "run_times": ["r²SCAN+rVV10 relaxation, perturbation theory with a field and Allen–Feldman sums in our DFT code (100 atoms): 1,103 s on 16 vCPUs (AMD EPYC)."]}